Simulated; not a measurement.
{"formula": "CrRu5Si4", "space_group": "P4/mmm", "property": "orbital make-up of the electronic states", "method": {"name": "r²SCAN, with Löwdin's projections of the states", "program": "our DFT code", "known_error": "In our tests on 61 crystals, our DFT code and VASP agreed within 0.05 eV on a centre and 1 point on a share nine times in ten, but another choice of orbitals often changes a share by 10 to 60% of itself, and typically moves a centre by 0.1 eV, or by 0.3 for an early metal's d and 0.7 for a metal's p."}, "notes": ["Our DFT code projects the states on free atoms' orbitals, made orthogonal by Löwdin's method, and our own script averages over energy, so counts and shares are approximate.", "A shell's centre is the mean energy of the middle 80% of its filled states, over all its element's atoms, and its marks are the means around their 10% and 90% points. Its count includes its share of the bonds, so a formally empty shell has one too.", "Energies are from the Fermi level, and states are counted down to −12 eV, or −17 for Cr 3d and Si 3p. A shell may have gaps between its marks, so its centre is a mean and needn't be a level. Weight in a distant band can pull a mark far out, and the centre too.", "Densities of states are of both spins, and are converged to about 5%, except beside narrow peaks and in dips. Those at the Fermi level are averaged over about 0.1 eV, so beside a steep edge they take in its tail.", "The rest of the states lies in shells that aren't named, such as most elements' outer s, or in no orbital, as between the atoms. Most metals' empty p shells aren't projected on, so their neighbours' counts and shares take in part of that weight.", "The remaining notes are on the crystal's structure and ground state.", "r²SCAN puts the magnetic metals Cr, Fe and Co too low in energy beside many of their compounds, so one that has been made can seem unstable, most of all where that element is among its competing phases.", "r²SCAN can give a metal moments that are too large, or that the real one lacks, and can choose the wrong order."], "values": {"filled_shells": {"Cr 3d": {"electrons_per_atom": 4.9, "centre_eV": -2.08, "lower_mark_eV": -4.3, "upper_mark_eV": -0.5}, "Ru 4d": {"electrons_per_atom": 7.5, "centre_eV": -3.17, "lower_mark_eV": -6.6, "upper_mark_eV": -1.1}, "Si 3p": {"electrons_per_atom": 2.5, "centre_eV": -5.23, "lower_mark_eV": -8.9, "upper_mark_eV": -1.8}}, "states_at_the_fermi_level_per_eV_per_atom": 0.29, "mean_states_per_eV_per_atom_in_ranges_from_the_fermi_level": {"−1.5 to 0 eV": 0.64, "−0.3 to 0 eV": 0.32, "0 to 0.3 eV": 0.24, "0 to 1.5 eV": 0.4}, "shares_at_the_fermi_level_percent": {"Ru 4d": 46, "Cr 3d": 28, "Si 3p": 11, "the rest": 15}, "states_at_the_fermi_level_per_eV_per_atom_of_its_element": {"Cr 3d": 0.81, "Ru 4d": 0.27, "Si 3p": 0.079}}, "structure": {"cell": {"a": 2.905, "c": 14.9}, "sites": [["Cr", "1a", 0, 0, 0], ["Ru", "1d", 0.5, 0.5, 0.5], ["Ru", "2h", 0.5, 0.5, 0.1131], ["Ru", "2h", 0.5, 0.5, 0.3056], ["Si", "2g", 0, 0, 0.2025], ["Si", "2g", 0, 0, 0.4013]], "relaxed_in": "r²SCAN", "starting_structure": "a calculated one from the Alexandria database"}, "ground_state": {"method": "r²SCAN", "program": "our DFT code", "energy_above_hull_meV_per_atom": 58, "magnetic_order": "antiferromagnetic"}, "notes_on_the_results": {"notes": ["Within 1.5 eV of the Fermi level the density of states, per eV and atom and averaged over about 0.1 eV, is highest (1.03) at the upper end of that range. Within 1.5 eV of the Fermi level it is lowest (0.20) at +0.30 eV."]}, "run_times": {"this_property": ["Our DFT code, r²SCAN single point with density of states (20 atoms, 9×9×9 k-mesh, 16×16×16 k-mesh for the density of states, spin-polarised): 1.7 min on 16 vCPUs (AMD EPYC)."]}}